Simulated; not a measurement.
{"formula": "KTl2UBr6", "space_group": "R3", "property": "electric field gradients and quadrupole couplings", "method": {"name": "r²SCAN+U (U = 1 eV on uranium)", "program": "dft", "known_error": "In our tests on 74 crystals, none a known magnet or with a U, 83 quadrupole couplings lay typically 10% from the measured ones, but small ones can be far off, and in four salts with nearly degenerate d orbitals Fe's Mössbauer splittings were mostly 1.6 to 3 times too large."}, "notes": ["The gradients are for atoms at rest. Vzz is the tensor's principal value of largest size. A coupling is the size of eQVzz/h, for the isotope's tabulated quadrupole moment Q (Stone, IAEA, INDC(NDS)-0833, 2021). A site's number counts its element's sites in the structure's order.", "Spin–orbit coupling is left out, which can move the gradients at and beside Tl and U. In our tests it moved some heavy elements' by next to nothing, and Bi's in Bi₂Se₃ by over half.", "We haven't compared a gradient at Tl1 and Tl2 with measurement, so the known error doesn't cover it.", "The gradients are those of the magnetic state, whose order, uneven filling of the orbitals or slight distortion can give a site a gradient or an asymmetry that the structure's symmetry forbids. Where it makes a site's atoms differ, the largest is given. An NQR line leaves out the hyperfine field of that order, which would split it.", "The remaining notes are on the crystal's structure and ground state.", "The ground state's moments on uranium are the spins alone, without the orbital moments that spin–orbit coupling brings. The real moments on uranium, and their order, may be quite different, or they may vanish.", "In our tests on UO₂, CeO₂ and CeF₃, the gap in r²SCAN+U was about 1 to 3 eV too narrow (against the measured gaps in Chen and Kaltsoyannis, J. Phys. Chem. C 126, 11426, 2022; Lukens et al., Chemical Science, 2023; and Itoh et al., Journal of Luminescence, 2009).", "With spin–orbit coupling a gap in r²SCAN+U is usually too narrow, so it needn't be nearer the real one than the gap without.", "r²SCAN+U can choose the wrong magnetic order, or give one to a crystal that really has none."], "caution": "Some of these results are doubtful; see the notes after them.", "structure": {"cell": {"a": 8.217, "c": 20.606}, "sites": [["K", "3a", 0, 0, 0], ["Tl", "3a", 0, 0, 0.2087], ["Tl", "3a", 0, 0, 0.7178], ["U", "3a", 0, 0, 0.508], ["Br", "9b", 0.0192, 0.7329, 0.5981], ["Br", "9b", 0.0613, 0.3385, 0.101]], "relaxed_in": "r²SCAN+U (U = 1 eV on uranium)", "starting_structure": "a calculated one from the Alexandria database"}, "values": {"sites": {"K": {"Vzz_1e21_V_per_m2": 0.53, "asymmetry": 0.0, "isotope": "39K", "quadrupole_coupling_size_MHz": 0.772, "highest_NQR_line_MHz": 0.386}, "Tl1": {"Vzz_1e21_V_per_m2": 3.64, "asymmetry": 0.0}, "Tl2": {"Vzz_1e21_V_per_m2": 0.67, "asymmetry": 0.0}, "U": {"Vzz_1e21_V_per_m2": null}, "Br1": {"Vzz_1e21_V_per_m2": -5.55, "asymmetry": 0.63, "Vzz_axis": "at 87° to its shortest bond (to U)", "isotope": "79Br", "quadrupole_coupling_size_MHz": 41.4, "highest_NQR_line_MHz": 22.1}, "Br2": {"Vzz_1e21_V_per_m2": 5.6, "asymmetry": 1.0, "isotope": "79Br", "quadrupole_coupling_size_MHz": 41.8, "highest_NQR_line_MHz": 24.1}}}, "ground_state": {"method": "r²SCAN+U", "program": "dft", "energy_above_hull_meV_per_atom": 35, "magnetic_order": "ferromagnetic", "kind_of_order_is_decided_in_this_method": false}, "notes_on_the_results": {"notes": ["In 10²¹ V/m², Vzz comes out as +1.52 (asymmetry 0.00) at U. That isn't given as a value, since the f shell may be partly filled, and this calculation can't be relied on for which of its orbitals are filled.", "By Löwdin's projections, Br1's p orbital along the axis of Vzz holds 1.87 electrons, and the two across it 1.79 each on average; Br2's p orbital along the axis of Vzz holds 1.77 electrons, and the two across it 1.84 each on average. These counts move charge from anions to cations, so they compare only between sites with like neighbours, and to about 0.03 electron. In our tests an imbalance of under 0.2 electron followed the gradient poorly.", "Where the asymmetry is near 1, Vzz's sign and axis say little.", "The remaining notes are on the crystal's structure and ground state.", "The magnetic order is undecided, since the lowest states are too close to rank with confidence. The spins lie 8.2 Å or more apart and hardly couple, so they would be paramagnetic at all but the lowest temperatures.", "The gap depends on the order: in r²SCAN+U and on the same k-points, another state, with opposed spins and no net moment, has a gap that is 0.08 eV wider.", "The electrons with a U may settle in several states, and this is the lowest that a search found in this cell."]}, "run_times": {"this_property": ["r²SCAN+U single point with electric field gradients (10 atoms, 128 k-points, spin-polarised): 59 s on 16 vCPUs (Intel Xeon).", "r²SCAN+U single point (10 atoms, 128 k-points, spin-polarised): 18 s on 16 vCPUs (AMD EPYC).", "Together these used 21 vCPU-minutes."]}}